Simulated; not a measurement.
{"formula": "Ca3Ni2In5", "space_group": "P4/mbm", "property": "electric field gradients and quadrupole couplings", "method": {"name": "r²SCAN", "program": "our DFT code", "known_error": "In our tests on 74 crystals, 83 quadrupole couplings of various elements lay typically 10% from the measured ones, and within 25% four times in five, though small ones can be far off."}, "notes": ["The gradients are for atoms at rest. Vzz is the tensor's principal value of largest size. A coupling is the size of eQVzz/h, for the isotope's tabulated quadrupole moment Q (Stone, IAEA, INDC(NDS)-0833, 2021). A site's number counts its element's sites in the structure's order.", "Spin–orbit coupling is left out, which can move the gradients at and beside In. In our tests it moved some heavy elements' by next to nothing, and Bi's in Bi₂Se₃ by over half.", "The gradient at Ni is less sure than the known error says. In our repeats of gradients over 0.3 × 10²¹ V/m² that passed our other checks, our DFT code's and VASP's sizes differed by over a quarter at 17 of 48 sites of Ni and 12 of 44 of Ir, against 4% of all others."], "caution": "Some of these results are doubtful; see the notes after them.", "structure": {"cell": {"a": 10.421, "c": 4.156}, "sites": [["Ca", "2a", 0, 0, 0], ["Ca", "4g", 0.1771, 0.6771, 0], ["Ni", "4g", 0.3826, 0.8826, 0], ["In", "2c", 0, 0.5, 0.5], ["In", "8j", 0.0682, 0.2215, 0.5]], "relaxed_in": "r²SCAN", "starting_structure": "a calculated one from the Alexandria database"}, "values": {"sites": {"Ca1": {"Vzz_1e21_V_per_m2": -1.13, "asymmetry": 0.0, "isotope": "43Ca", "quadrupole_coupling_size_MHz": 1.11, "highest_NQR_line_MHz": 0.239}, "Ca2": {"Vzz_1e21_V_per_m2": -3.04, "asymmetry": 0.45, "isotope": "43Ca", "quadrupole_coupling_size_MHz": 3.0, "highest_NQR_line_MHz": 0.629}, "Ni": {"Vzz_1e21_V_per_m2": 2.87, "asymmetry": 0.1, "isotope": "61Ni", "quadrupole_coupling_size_MHz": 11.3, "highest_NQR_line_MHz": 5.64}, "In1": {"Vzz_1e21_V_per_m2": -13.7, "asymmetry": 0.61, "Vzz_axis": "along c", "isotope": "115In", "quadrupole_coupling_size_MHz": 255, "highest_NQR_line_MHz": 41.2}, "In2": {"Vzz_1e21_V_per_m2": -8.19, "asymmetry": 0.74, "Vzz_axis": "along c", "isotope": "115In", "quadrupole_coupling_size_MHz": 153, "highest_NQR_line_MHz": 24.3}}}, "ground_state": {"method": "r²SCAN", "program": "our DFT code", "energy_above_hull_meV_per_atom": 28, "magnetic_order": "none"}, "notes_on_the_results": {"notes": ["By Löwdin's projections, In1's p orbital along the axis of Vzz holds 0.97 electrons, and the two across it 0.73 each on average; In2's p orbital along the axis of Vzz holds 0.91 electrons, and the two across it 0.74 each on average. These counts move charge from anions to cations, so they compare only between sites with like neighbours, and to about 0.03 electron. In our tests such counts followed large changes of a gradient, but not always those of about 10%.", "At Ca1, Ca2 and Ni, a coarser mesh of k-points may change the gradient by up to a quarter, or by 0.04 × 10²¹ V/m² where it is small."]}, "run_times": {"this_property": ["Our DFT code, r²SCAN single point with electric field gradients, 2 runs (20 atoms): 15 s (192 k-points) and 28 s (396 k-points) on 16 vCPUs.", "Our DFT code, r²SCAN single point (20 atoms, 192 k-points): 39 s on 16 vCPUs (Intel Xeon).", "Together these used 22 vCPU-minutes."]}}